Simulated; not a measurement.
{"formula": "MgSiO3", "space_group": "Pnma", "property": "point defect", "of": {"defect": "Mn on Mg's site"}, "method": {"name": "HSE06 supercell at one k-point, with the atoms held where r²SCAN left them after a search in PBEsol, and corrected for its size", "program": "VASP 6.6.1, with our DFT code for the band gap and the permittivities, and pydefect 0.10.1 for the correction", "known_error": "Twelve levels of V to Ni in five semiconductors, none an oxide or halide, lay 0.2 eV too near the valence band on average and up to 0.75."}, "notes": ["Charges from +3 to −1 were calculated, in a supercell of 80 atoms whose images lie 9.5 Å apart. There, at one mean-value k-point, away from Γ, VASP relaxed 31 defect structures with PBEsol, and then, with r²SCAN, the best at each charge that the defect held. A relaxation stops, often at its first step in the second functional, once it is predicted to gain under 4 meV more in the first or 8 meV in the second, and that gain is counted. One that runs out of steps may have up to 50 meV left. The size correction (after Kumagai and Oba) uses a static permittivity of 13 to 24 by axis.", "VASP then ran HSE06 on five of the defect's structures and on the perfect cell, with the atoms held. Those are the states that were stable in r²SCAN or might become so, with any other spin that lay lowest in PBEsol but that neither of the two could hold, and the hybrid hasn't tested any other charge. The valence-band top is the perfect cell's highest level, moved by r²SCAN's step from its k-point to the true top, and the gap of 7.9 eV is HSE06's by our DFT code.", "Where Mn has a partly filled d or f shell, its levels are less sure, since its structures and spins come from semilocal functionals, and a hybrid too can misplace such a shell.", "Only the nearest neighbours are listed, so longer bonds may be left out.", "The remaining notes are on the crystal's structure and ground state.", "The measured crystal that matches it was made under high pressure, and may be only metastable at normal pressure.", "A real form can lie above another if it is made at high pressure or temperature. DFT can also misrank two forms, as r²SCAN puts rutile above anatase, and hcp Co above bcc.", "The gap in r²SCAN is typically 20 to 30% too narrow, by our tests."], "caution": "Some of these results are doubtful; see the notes after them.", "values": {"host_band_gap_eV": 7.93, "stable_charges": [2, 1, 0], "transition_levels": [{"charges": "+2/+1", "above_valence_band_eV": 1.03, "below_conduction_band_eV": 6.91}, {"charges": "+1/0", "above_valence_band_eV": 2.25, "below_conduction_band_eV": 5.68}]}, "structure": {"cell": {"a": 4.933, "b": 6.899, "c": 4.774}, "sites": [["Mg", "4c", 0.0576, 0.25, 0.4849], ["Si", "4a", 0, 0, 0], ["O", "4c", 0.466, 0.25, 0.6034], ["O", "8d", 0.2015, 0.5534, 0.6965]], "relaxed_in": "r²SCAN", "starting_structure": "a measured one from the Crystallography Open Database"}, "ground_state": {"method": "r²SCAN", "program": "our DFT code", "energy_above_hull_meV_per_atom": 201, "magnetic_order": "none"}, "notes_on_the_results": {"notes": ["As the Fermi level rises through the gap, the defect's charge goes from +2 to +1, then 0. (+2/+1) lies 1.03 eV above the valence-band top and 6.91 eV below the conduction-band bottom. (+1/0) lies 2.25 eV above the valence-band top and 5.68 eV below the conduction-band bottom. No negative state was found to be stable in the gap (though the crossing (0/−1) lies only 0.02 eV inside the conduction band).", "Counting from the valence-band top, the study from r²SCAN's energies, in the same gap, has (+3/+2) at 0.20 eV; (+2/+1) at 1.75 eV; (+1/0) at 2.77 eV.", "At a charge of +2, with three unpaired electrons and 90% of the atoms' spin on one Mn, it has 6 O at 1.90 to 2.17 Å, where Mg had 8 O at 2.02 to 2.43 Å (of which 2 O are now 2.51 to 2.72 Å away), and lies 0.3 Å off the site. At a charge of +1, with four unpaired electrons and 94% of the atoms' spin on one Mn, it has 8 O at 1.95 to 2.59 Å, where Mg had 8 O at 2.02 to 2.43 Å. At a charge of 0, with five unpaired electrons and 95% of the atoms' spin on one Mn, it has 8 O at 2.05 to 2.46 Å, where Mg had 8 O at 2.02 to 2.43 Å.", "At a charge of +3, HSE06 leaves a force of 0.8 eV/Å, net of any in the perfect cell, on an atom of a localised state that misses being stable by 0.43 eV, so that state might gain up to some tenths of an eV by relaxing.", "HSE06 often makes so wide a gap too narrow, by a few tenths of an eV or, in the widest, by over 2 eV, so levels may lie further from one edge or both than is given, and one just inside the true gap may be missed.", "The remaining notes are on the crystal's structure and ground state.", "The crystal lies 201 meV per atom above another structure of this formula, a measured one (COD 1548551) in space group P2_1/c."]}, "run_times": {"this_property": ["Our DFT code, r²SCAN single point (20 atoms, 72 k-points): 11 s on 4 vCPUs (Intel Xeon).", "Our DFT code, HSE06 single point with band energies (20 atoms, 32 k-points, bands at 1 k-point): 34 s on 16 vCPUs (Intel Xeon).", "Our DFT code, r²SCAN single point with band energies (20 atoms, 108 k-points, bands at 4 k-points): 12 s on 4 vCPUs (Intel Xeon).", "Our DFT code, r²SCAN DFPT Γ-point phonons, permittivity and Born charges with their ground state (20 atoms, 72 k-points, further k-points of its own for the field's response): 28 s on 16 vCPUs (AMD EPYC).", "pydefect, finite-size charge corrections, 34 runs: 2 to 3 s each on 4 vCPUs, summing to 71 s.", "Its runs, timed or not, include those on the perfect crystal, and the semilocal search for the defect's structures."]}}